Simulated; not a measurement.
{"formula": "YHfPt4Si2", "space_group": "Amm2", "property": "optical response and colour of a metal", "method": {"name": "r²SCAN", "program": "dft", "known_error": "In our tests on 21 metals, its reflectance near 633 nm missed the measured one by 4 percentage points in the median, but by 19 to 28 in copper, TiN and AuAl₂, and in an earlier test by 38 in VN."}, "notes": ["The spectrum is that of independent particles, without local fields or spin–orbit coupling. The free electrons' damping isn't calculated, but taken as 0.1 eV. The transitions between bands are smeared by 0.1 eV, and their lifetimes, which would smooth peaks and dips, are left out.", "A reflectance is a flat surface's at normal incidence, and the colour is that of its mirror reflection in daylight. They and ε are means over polarisations. The film is free-standing and has that mean ε, and the sunlight is AM1.5G. The sphere is far smaller than the wavelength, and a value for a range is a mean over photon energy.", "The lowest plasmon is taken as the first energy at which ε₁ rises through zero with an ε₂ under 2, or under 5 if that zero is sharp. The strongest peak of energy loss can lie far higher. Over 8 eV ε₁ often grazes zero, so the plasmon can be many eV wide, and another zero could have counted. Its energy hasn't been tested against measurement."], "values": {"unscreened_plasma_energy_of_free_electrons_eV": 3.26, "least_unscreened_plasma_energy_over_polarisations_eV": 2.13, "polarisation_of_plasmon_and_onset": "along b", "lowest_plasmon_eV": 18.02, "interband_onset_eV": null, "reflectance_percent": {"450 nm": 50, "550 nm": 50, "633 nm": 47, "650 nm": 47}, "permittivity_at_633_nm": {"ε1": 13, "ε2": 19}, "interband_ε2": {"0.5 eV": 25, "0.75 eV": 17, "1 eV": 13, "1.25 eV": 15, "1.5 eV": 15, "2 eV": 19, "3 eV": 17, "5 eV": 11}, "colour_CIELAB": {"L*": 75, "a*": -2, "b*": -1, "C*": 2}, "sunlight_absorbed_by_an_opaque_piece_percent": 52, "daylight_through_a_10_nm_film_percent": 21, "width_of_hyperbolic_range_eV": 0.0, "absorption_of_a_small_sphere_in_water_um2_per_um3": {"400 to 700 nm": 10, "700 to 1350 nm": 4.6}, "mean_interband_ε2_from_800_to_2500_nm": 16}, "structure": {"cell": {"a": 6.951, "b": 3.869, "c": 9.845}, "sites": [["Y", "2a", 0, 0, 0], ["Hf", "2b", 0.5, 0, 0.1109], ["Pt", "4c", 0.2065, 0, 0.697], ["Pt", "4c", 0.3025, 0, 0.4148], ["Si", "2a", 0, 0, 0.2846], ["Si", "2b", 0.5, 0, 0.8279]], "relaxed_in": "r²SCAN", "starting_structure": "a calculated one from the Open Quantum Materials Database"}, "ground_state": {"method": "r²SCAN", "program": "dft", "energy_above_hull_meV_per_atom": 29, "magnetic_order": "none"}, "notes_on_the_results": {"notes": ["The free electrons' plasma energy is 3.26 eV (3.4 along a, 4.0 along b and 2.1 along c). The plasmon is given for light polarised along b, where the crystal conducts best. That polarisation's ε₁ first rises through zero at 0.88 eV, but with an ε₂ of 14 that is too damped to count as a plasmon. The lowest zero that is sharp, or has little loss, is the plasmon at 18.02 eV.", "Up to 8 eV, the mean ε₂ of the transitions between bands has a local peak of 22 at 2.4 eV. For light polarised along b, the ε₂ of the transitions between bands is already over 1 at 0.3 eV, the lowest energy that is looked at, so no onset is given. A clear window, in which it stays under 1 just above the plasmon, is looked for only where the plasmon lies under 5 eV.", "At 633 nm, depending on the polarisation, it reflects 45% along a, 43% along b and 53% along c, a contrast of 10 points.", "Between 0.5 and 5 eV, a small sphere of it in water absorbs with its most prominent peak at 0.85 eV, where its cross-section for each volume is 5.7 μm² per μm³ and ε is 0.83 + 10i for the polarisation that absorbs most. By 5 eV that cross-section has risen further, to 44. The sphere's plasmon needs ε₁ near −3.5 and a small ε₂.", "From 4.76 eV to 6.74 eV, ε₁ is negative for one polarisation and positive for another, and that is the widest of several such stretches. But to count as hyperbolic it has to be larger in size than ε₂ in both, and no such range is 0.05 eV wide. Within that stretch it comes nearest at 5.16 eV, where ε is −0.56 + 9.8i along a, −1.9 + 11i along b and 1.8 + 7.9i along c."]}, "run_times": {"this_property": ["r²SCAN single point with independent-particle optics (8 atoms, 540 k-points, 270-point k-mesh for the optics, 130 bands, k·p interpolation between the k-points): 2.9 min on 4 vCPUs (AMD EPYC)."]}}